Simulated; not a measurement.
{"formula": "Na2FeReO6", "space_group": "R-3", "property": "effective masses", "method": {"name": "r²SCAN+U without spin–orbit coupling or phonons, as the bare bands' conductivity masses, averaged over each edge's carriers at 300 K", "program": "The DFT code and BoltzTraP2 26.3.1"}, "notes": ["A carrier's mass is the harmonic mean over directions.", "The distance to the next band is the least at one k-point, among the states within 0.1 eV of the edge.", "The masses are averaged over magnetic domains.", "Spin–orbit coupling on its heavy atoms can change the masses markedly.", "The moments are held in their order, which a real crystal may have lost at 300 K. Another order, even of nearly the same energy, can halve or double a heavy mass.", "These masses can depend strongly on the U, and with the same U two codes differed by a quarter in one of our tests. Real carriers in such a crystal may hop as small polarons, which are left out.", "The remaining notes are on the crystal's structure and ground state.", "In our tests on oxides, the gap in r²SCAN with a U missed measured ones by 0.5 eV on average, and was about as often too wide as too narrow.", "r²SCAN+U can choose the wrong magnetic order, or give one to a crystal that really has none."], "caution": "Some of these results are doubtful; see the notes after them.", "values": {"electron_mass_mₑ": 1.3, "electron_masses_by_direction_mₑ": {"in the ab plane": 1.6, "along c": 1.0}, "electron_density_of_states_mass_mₑ": 5.0, "effective_density_of_conduction_states_at_300_K_per_cm3": 2.8e+20, "distance_to_the_next_conduction_band_of_its_spin_eV": 0.01, "hole_mass_mₑ": 3.2, "hole_masses_by_direction_mₑ": {"in the ab plane": 4.3, "along c": 2.2}, "hole_density_of_states_mass_mₑ": 6.2, "effective_density_of_valence_states_at_300_K_per_cm3": 3.8e+20, "distance_to_the_next_valence_band_of_its_spin_eV": 0.0}, "structure": {"cell": {"a": 5.381, "c": 13.214}, "sites": [["Na", "6c", 0, 0, 0.2512], ["Fe", "3a", 0, 0, 0], ["Re", "3b", 0, 0, 0.5], ["O", "18f", 0.0133, 0.4427, 0.2477]], "relaxed_in": "r²SCAN+U (U = 2.5 eV on Fe)", "starting_structure": "a calculated one from the Alexandria database"}, "ground_state": {"method": "r²SCAN+U", "program": "dft", "energy_above_hull_meV_per_atom": 60, "magnetic_order": "antiferromagnetic"}, "notes_on_the_results": {"notes": ["The magnetic cell is twice as large as the crystal's primitive cell. That folds the bands, so the next band can be the same one, brought from another wavevector."], "on_the_method": {"known_error": "We have no test on magnets or on bands as narrow as its holes', whose masses depend strongly on the functional and the U, and whose real carriers often hop as small polarons."}}, "run_times": {"this_property": ["r²SCAN+U single point with band energies, 6 runs (20 atoms, 196 k-points, spin-polarised): from 26 s (bands at 1 k-point) to 73 s (bands at 320 k-points) on 16 vCPUs (Intel Xeon), summing to 5.5 min.", "BoltzTraP2, band interpolation and Boltzmann transport (20 atoms, 20 bands, 658 irreducible k-points): 14 s on 4 vCPUs (AMD EPYC).", "Together these used 89 vCPU-minutes."]}}